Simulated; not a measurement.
{"formula": "LuAsO4", "space_group": "I4_1/amd", "property": "electronic permittivity and Born charges", "method": {"name": "HSE06 perturbation theory, with the ions held, on the structure from r²SCAN", "program": "dft", "known_error": "In our tests of HSE06 on 19 crystals without moments, the electronic permittivity was typically 2% from the measured one, and at worst 35% too low."}, "notes": ["The indices and the reflectance, at normal incidence, hold well below the gap and above the vibrations, and the polarisability is by Clausius and Mossotti's relation. A single permittivity is a mean over directions, and the single index and the reflectance follow from the mean electronic permittivity. The principal indices are listed lowest first, and the birefringence is their spread.", "Tensors have x along a and y in the plane of a and b, and a Born tensor is that of the atom at its site's listed position, with a row for each direction of the field.", "The structure's stability wasn't tested in HSE06.", "The remaining notes are on the crystal's structure and ground state.", "The gap in r²SCAN is typically 20 to 30% too narrow, by our tests."], "structure": {"origin_choice": 2, "cell": {"a": 6.958, "c": 6.234}, "sites": [["Lu", "4a", 0, 0.75, 0.125], ["As", "4b", 0, 0.25, 0.375], ["O", "16h", 0, 0.067, 0.1976]], "relaxed_in": "r²SCAN", "starting_structure": "a measured one from the Crystallography Open Database"}, "values": {"electronic_permittivity": 3.27, "refractive_index": 1.81, "principal_refractive_indices": [1.77, 1.77, 1.886], "birefringence": 0.116, "reflectance_below_the_gap": 0.083, "electronic_polarisability_Å3_per_formula_unit": 7.76, "electronic_permittivity_tensor": [[3.13, 0, 0], [0, 3.13, 0], [0, 0, 3.56]], "born_charges_e": [{"site": "Lu", "mean": 3.97, "tensor": [[3.9, 0, 0], [0, 3.9, 0], [0, 0, 4.11]]}, {"site": "As", "mean": 3.61, "tensor": [[3.34, 0, 0], [0, 3.34, 0], [0, 0, 4.15]]}, {"site": "O", "mean": -1.9, "tensor": [[-1.09, 0, 0], [0, -2.53, -0.47], [0, -0.39, -2.06]]}]}, "ground_state": {"method": "r²SCAN", "program": "dft", "energy_above_hull_meV_per_atom": 0, "magnetic_order": "none"}, "run_times": {"this_property": ["HSE06 single point (12 atoms, 3×3×3 k-mesh): 9 s on 16 vCPUs (AMD EPYC).", "HSE06 DFPT permittivity and Born charges with their ground state (12 atoms, 3×3×3 k-mesh, further k-points of its own for the field's response): 27 s on 16 vCPUs (AMD EPYC).", "Together these used 9.6 vCPU-minutes."]}}